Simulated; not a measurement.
{"material": "amorphous Si₈₇La₁₃ oxide", "family": "silicate, aluminate and oxynitride glasses", "design": {"Al": 0, "Mg": 0, "Sr": 0, "La": 13, "Y": 0, "Sc": 0, "Ta": 0, "Ti": 0, "nitrogen": 0}, "nominal_atomic_percent": {"Si": 29.64, "La": 4.43, "O": 65.93}, "method": "A learned potential (a NEP fitted to r²SCAN) cooled 16 melts of about 401 atoms from 4070 K at 7 K/ps in LAMMPS. Anions were kept from pairing in the melts, and any percentage of N in the name is of the anions. The densities and neighbours are the potential's, at 300 K, over the 16 that stayed amorphous. The mean coordination counts the anions around a cation, which lie within 3.2 Å of La and 2.1 Å of Si. The neighbours are counted in the same way. The rest are means over small cells, which the potential quenched faster. r²SCAN in the DFT code relaxed the atoms without spin, in a cell whose volume the potential had set, and HSE06 was run on the result. A gap lies between a cell's highest filled and lowest empty levels at Γ, so tail and defect states count. The formation energy is from the elements' crystals and O₂ and N₂ molecules, with no correction. The quench is many orders of magnitude faster than any real melt's, and the glass has no hydrogen or pores, so a deposited film may be denser or lighter. This composition may crystallise or unmix when it is really melted.", "check_against_measurements": {"summary": "This method's density was compared with 56 measurements on bulk silicate, aluminate and oxynitride glasses, of which 23 were new after the potential's last refit. It was 4% low on average and 11% low at worst, in the only glass with Ta, and a change between two glasses was off by 3.7% (root mean square). Only one glass had Ti, and every one with nitrogen also had Mg, Sr, Sc, Y or La. The number density is the same quantity over the known mean mass, so it has the same errors. No deposited film was compared, and nor was any gap, formation energy or coordination number.", "properties": {"density": {"bar": "met", "least_change_taken_as_resolved": "8%"}, "number density": {"bar": "met", "least_change_taken_as_resolved": "8%"}}}, "density_g_per_cm3": {"mean": 2.733, "standard_error": 0.009}, "atoms_per_nm3": {"mean": 65.701, "standard_error": 0.217}, "mean_coordination": {"mean": 4.304, "standard_error": 0.009}, "formation_energy_ev_per_atom": {"mean": -3.018, "standard_error": 0.008}, "r2scan_gap_ev": {"mean": 4.832, "standard_error": 0.159}, "hse06_gap_ev": {"mean": 6.113, "standard_error": 0.13}, "each_glass_density_g_per_cm3": [2.689, 2.763, 2.741, 2.75, 2.691, 2.736, 2.688, 2.679, 2.75, 2.753, 2.772, 2.704, 2.779, 2.687, 2.764, 2.786], "neighbours": {"La": {"O": {"number": 6.318, "distance_angstrom": 2.552}}, "Si": {"O": {"number": 4.001, "distance_angstrom": 1.627}}}, "small_cells": {"asked": 6, "relaxed": 6, "with_hse06": 6, "whose_relaxation_ended_early": 0, "with_crystalline_order": 0}, "run_times": ["a learned potential's quench at 7 K/ps in LAMMPS, 4 melts to a run, 4 runs (399 to 402 atoms): 6,590 to 6,943 s each on 4 vCPUs (AMD EPYC).", "a learned potential's quench of 6 small cells in LAMMPS (82 atoms): 232 s on 4 vCPUs (AMD EPYC).", "r²SCAN relaxation, 6 runs (80 to 82 atoms): 36 to 86 s each on 16 vCPUs (Intel Xeon).", "r²SCAN single point, 6 runs (80 to 82 atoms): 8 to 12 s each on 16 vCPUs (Intel Xeon).", "HSE06 single point, 6 runs (80 to 82 atoms): 23 to 28 s each on 16 vCPUs (Intel Xeon)."]}